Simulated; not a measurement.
{"property": "adsorption energy", "adsorbate": "EtSH", "adsorbate_name": "ethanethiol", "adsorbate_formula": "C2H6S", "surface": "bare θ-TaN(0001), ending in Ta", "series": ["Adsorption of H2S and the thiols, RSH, on bare θ-TaN(0001), ending in Ta, changing the group R", "Adsorption of ethyl compounds, EtX, on bare θ-TaN(0001), ending in Ta, changing the head group X", "Adsorption of EtSH on the bare close-packed faces of TiN, TaN and WC, changing the compound"], "definition": "The energy of the slab with one adsorbate, less those of the relaxed clean slab and the free adsorbate, so that a negative one means binding. It has no zero-point, thermal or spin–orbit term.", "method": "Plane-wave PAW DFT, with a dipole correction and Gaussian smearing of 0.2 eV, extrapolated to none. r²SCAN+rVV10 relaxed the slabs at a cutoff of 570 eV with a shifted 2×2 mesh, and their energies are single points with a shifted 3×3 mesh. rev-vdW-DF2 and vdW-DF2 each relaxed the lowest structure and its references again, with no search of its own (so a looser form may be lower in it) and with the slab scaled to its own lattice, at 510 eV (570 for vdW-DF2). The free adsorbate is in a box, at Γ with 0.01 eV of smearing, relaxed from a conformer that the learned potential OrbMol chose. The DFT code's cutoffs are the middle of a smooth edge, and its single points have its search for lower electronic states. The slab's runs have no spin.", "slab": "The slab was cut from the bulk crystal, with 7 atomic layers, and Ta outermost on both sides. The lowest 3 are held at the bulk's places. Its cell has 48 Ta and 36 N, and one adsorbate on one side, which is 1.12 per nm².", "search": "The learned potential PET-MAD with D3 and another learned potential proposed poses from 240 starts and 48 further moves. DFT took a few steps in 10 trials, and went on to relax 5. The search was for the whole molecule, and didn't look for its reactions, whose products may lie much lower. Starts were put in contact, so a barrier may lie between the gas and a structure here.", "known_errors": "Against 5 measured energies of small molecules on RuO₂, IrO₂ and TiN, r²SCAN+rVV10 failed our check. It missed them by 0.47 eV on average (41% of their mean), mostly binding too strongly. The other methods' errors in the energies were 31% in rev-vdW-DF2, 17% in vdW-DF2 and 36% in RPBE. None of those adsorbates had S. Against the RPA on its own structures, on Cu, Ru, Mo and TiN, r²SCAN+rVV10 bound molecules more strongly by 0.42 eV on average (44%, in 38 cases), and atoms and radicals by 0.45 eV (12%, in 17). rev-vdW-DF2 did so by 21% and 13%. In 70 random cases, two searches that were at least as thorough as this one differed by over 0.05 eV in five (by up to 1.2 eV, or about 50%), and in a sixth only one of them found a minimum with the molecule whole. So a lower structure is missed in a few per cent or more. In 25 cases, 1.3 to 2 times the area moved the energy by 0.02 eV on average (1%), and 0.19 at most. On ten metallic faces two more held layers moved CO's and O's energies by 0.06 eV on average (2%), and by 0.13 at most.", "notes": ["θ-TaN has the structure of WC, and isn't the usual hexagonal phase, ε. Barrier films are mostly cubic or amorphous.", "The energies here count from a higher, metastable form."], "adsorption_energy_eV": {"r²SCAN+rVV10": -2.46, "rev-vdW-DF2": -2.16, "vdW-DF2": -1.45}, "agreement": "The 3 functionals agree on the sign. They span 1.01 eV, or 41% of r²SCAN+rVV10's value.", "lower_product_from_another_start": {"about": "So in r²SCAN+rVV10 the whole adsorbate is at best metastable. The barrier to this wasn't calculated and may be high, and other products may lie lower.", "binding": "It is split into C2H5 (bonded to the surface's Ta), S (bonded to the surface's Ta) and H (bonded to the surface's Ta). Within the adsorbate 1 S–C and 1 S–H bonds opened.", "energy_from_the_same_zero_eV": {"r²SCAN+rVV10": -6.8, "rev-vdW-DF2": -6.11, "vdW-DF2": -5.1}}, "log10_of_the_desorption_rate_per_s": {"about": "Only an estimate, which takes the binding energy for the barrier. Its prefactor of 1e16 per second is assumed, and could be off by two or three powers of ten. Each 0.1 eV of error in the energy is about another, and r²SCAN+rVV10 mostly binds too strongly, so the true rate is probably higher, and may lie outside the range. A reaction may come first.", "150 °C": {"r²SCAN+rVV10": -13, "range_over_the_functionals": [-13, -1]}, "300 °C": {"r²SCAN+rVV10": -6, "range_over_the_functionals": [-6, 3]}}, "in_r²SCAN+rVV10": {"geometry": {"about": "A bond here is a distance within 0.4 Å of the sum of two covalent radii, or 0.3 Å with H.", "binding": "Its S is bonded to 2 Ta of the surface.", "bonds_to_the_surface": {"adsorbate S (which had bonds to 1 C and 1 H) to surface Ta (which had 3 N among its neighbours)": {"ang": [2.45, 2.45], "bond_index_ICOBI": [0.54, 0.55]}}, "height_of_its_lowest_S_over_the_outermost_Ta_ang": 1.97, "its_most_changed_bonds_free_and_adsorbed_ang": {"S–H": [[1.343, 1.376]], "S–C": [[1.822, 1.844]]}, "angles_free_and_adsorbed_deg": {"at its bonded S": [[96.6], [92.8]]}, "largest_move_in_the_slab_but_for_H_ang": {"Ta": 0.05}, "shortest_distance_to_its_periodic_images_ang": 6.89}, "parts_of_the_energy_eV": {"straining_the_slab": 0.06, "straining_the_adsorbate": 0.04, "joining_the_two_in_those_shapes": -2.56}, "rVV10's_term_within_the_whole_eV": -0.39, "bader_charges_e": {"net_on_the_adsorbate's_atoms": -0.41, "at_its_closest_bonds_before_and_after": {"adsorbate S (which had bonds to 1 C and 1 H)": [0.0, -0.44], "surface Ta (which had 3 N among its neighbours)": [0.79, 0.94]}}, "dipole_of_the_free_adsorbate_debye": 1.72, "work_function_clean_and_covered_eV": [5.23, 4.07], "d_band_centre_of_the_clean_site_from_the_fermi_level_eV": {"Ta": 1.42}, "other_relaxed_structures": [{"binding": "Its S is bonded to 3 Ta of the surface, in a hollow with no atom of the next layer beneath it.", "closest_bonds": ["adsorbate S (which had bonds to 1 C and 1 H) to surface Ta (which had 3 N among its neighbours), 2.45 Å", "adsorbate S (which had bonds to 1 C and 1 H) to surface Ta (which had 3 N among its neighbours), 2.45 Å"], "energy_from_the_same_zero_eV": -2.44}], "structure": {"about": "In Å, from the slab's nearest atom, with z along the outward normal.", "cell_ang": [[10.15, 0.0, 0.0], [-5.075, 8.79, 0.0], [0.0, 0.0, 30.0]], "adsorbate": ["C 1.88 2.42 4.05", "C 0.73 1.82 3.27", "S 1.33 0.69 1.94", "H 1.50 3.08 4.83", "H 2.48 1.64 4.53", "H 2.53 2.99 3.39", "H 0.04 1.24 3.88", "H 0.16 2.59 2.72", "H 1.86 -0.20 2.85"], "nearest_atoms_of_the_slab": ["Ta 0.00 0.00 0.00", "Ta 2.59 1.49 0.00", "Ta -0.01 3.00 -0.03", "Ta 2.57 -1.46 -0.04", "N 0.86 1.48 -1.48", "Ta 2.55 4.41 -0.03", "Ta -2.52 1.49 -0.03", "N 0.87 -1.45 -1.49", "N 3.41 0.01 -1.49", "Ta -2.52 4.42 -0.03"]}}, "as_the_other_functionals_relaxed_it": {"rev-vdW-DF2": {"lattice_longer_by_percent": 0.3, "bond_from_its_S_to_Ta_ang": 2.46}, "vdW-DF2": {"lattice_longer_by_percent": 2.7, "bond_from_its_S_to_Ta_ang": 2.54}}, "orbital_levels_from_the_vacuum_eV": {"about": "An empty level within 1.2 eV of the vacuum is left out.", "r²SCAN+rVV10": {"free_adsorbate": {"highest_filled": -5.78}}}, "runs_below": "They are those on the slab with its adsorbate, and any that ran out of memory. The references' had like inputs, and are left out with their warnings. The first steps were stopped after six on purpose, which the DFT code can call a failure.", "run_times": ["relaxations with a learned potential, and not DFT (93 atoms): 32 s on one shared H100.", "search for poses with the learned potential PET-MAD-S 1.6.0 and D3 (93 atoms): 851 s on 16 vCPUs (AMD EPYC).", "r²SCAN+rVV10 first steps from several poses in the DFT code, 3 runs (93 atoms): 745 to 1,270 s each on 8 vCPUs (AMD EPYC).", "r²SCAN+rVV10 relaxation, 5 runs (93 atoms): 136 to 1,189 s each on 8 vCPUs (AMD EPYC, Intel Xeon).", "run in the DFT code that needed more memory, 2 runs: 762 to 1,093 s each on 8 vCPUs (AMD EPYC, Intel Xeon).", "r²SCAN+rVV10 single point (93 atoms): 603 s on 16 vCPUs (AMD EPYC).", "r²SCAN+rVV10 single point, 3 runs (93 atoms): 762 to 950 s each on 8 vCPUs (AMD EPYC).", "rev-vdW-DF2 relaxation, 2 runs (93 atoms): 366 to 505 s each on 8 vCPUs (AMD EPYC).", "rev-vdW-DF2 single point, 2 runs (93 atoms): 182 to 202 s each on 8 vCPUs (AMD EPYC).", "vdW-DF2 relaxation, 2 runs (93 atoms): 672 to 765 s each on 8 vCPUs (AMD EPYC).", "vdW-DF2 single point, 2 runs (93 atoms): 215 to 226 s each on 8 vCPUs (AMD EPYC)."]}